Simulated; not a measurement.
{"formula": "SnS2", "space_group": "P-3m1", "property": "point defect", "of": {"defect": "Sb on Sn's site"}, "method": {"name": "HSE06 supercell at one k-point, with the atoms relaxed from where r²SCAN+rVV10 left them after a search in PBEsol, and corrected for its size, with r²SCAN+rVV10's changes of energy in a larger supercell of 108 atoms", "program": "VASP 6.6.1, with our DFT code for the band gap and the permittivities, and pydefect 0.10.1 for the correction", "known_error": "Twenty donors' levels were 0.13 eV from measured ones on average, but the eight deeper than 0.1 eV were 0.3 off and the worst 1.2; those tests had no larger supercell and no relaxation in the hybrid."}, "notes": ["Charges from +1 to −1 were calculated, in a supercell of 54 atoms whose images lie 11.0 Å apart. There, at one mean-value k-point, away from Γ, VASP relaxed eight defect structures with PBEsol, and then, with r²SCAN+rVV10, the best at each charge that the defect held. A relaxation stops, often at its first step in the second functional, once it is predicted to gain under 4 meV more in the first or 8 meV in the second, and that gain is counted. One that runs out of steps may have up to 50 meV left. The size correction (after Kumagai and Oba) uses a static permittivity of 5.6 to 17.0 by axis.", "Only the nearest neighbours are listed, so longer bonds may be left out.", "The remaining notes are on the crystal's structure and ground state.", "The gap in r²SCAN+rVV10 is typically 20 to 30% too narrow, by our tests."], "caution": "Some of these results are doubtful; see the notes after them.", "values": {"host_band_gap_eV": 2.4, "stable_charges": [1, 0, -1], "transition_levels": [{"charges": "+1/0", "above_valence_band_eV": 1.59, "below_conduction_band_eV": 0.8}, {"charges": "0/-1", "above_valence_band_eV": 1.78, "below_conduction_band_eV": 0.62}], "capture_of_a_carrier": {"charge_before": 0, "captures": "hole", "zero_phonon_line_eV": 1.59, "relaxation_energy_eV": 0.48, "mean_phonon_energy_meV": 34, "huang_rhys_factor": 14.3, "classical_barrier_to_nonradiative_capture_eV": 0.64, "emission_peak_if_radiative_eV": 1.11, "emission_width_at_300_K_eV": 0.4}}, "structure": {"cell": {"a": 3.661, "c": 5.965}, "sites": [["Sn", "1a", 0, 0, 0], ["S", "2d", "1/3", "2/3", 0.2455]], "relaxed_in": "r²SCAN+rVV10", "starting_structure": "a calculated one from the Materials Project"}, "ground_state": {"method": "r²SCAN+rVV10", "program": "our DFT code", "energy_above_hull_meV_per_atom": 0, "magnetic_order": "none"}, "notes_on_the_results": {"notes": ["VASP then relaxed the perfect cell and three of the defect's structures in HSE06, on the same lattice but without dispersion forces. The perfect cell's atoms moved by up to 0.02 Å, which gained 0.11 eV, and the defect's structures were given the same moves beforehand. The valence-band top is the perfect cell's highest level, moved by r²SCAN's step from its k-point to the true top. The gap of 2.40 eV is HSE06's by our DFT code on r²SCAN's structure, plus the 0.08 eV by which relaxing widened it at the cell's k-point. These values leave out spin–orbit coupling, which hardly changes the ground state's gap.", "With r²SCAN+rVV10, VASP also relaxed the states that are stable or nearly so in a larger supercell, of 108 atoms whose images lie 14.0 Å apart, and corrected them likewise. That changed their energies by −0.07 eV at +1, +0.01 eV at 0 and −0.07 eV at −1. HSE06 wasn't run in that cell, and its energies at those charges are given the same changes.", "As the Fermi level rises through the gap, the defect's charge goes from +1 to 0, then −1. (+1/0) lies 1.59 eV above the valence-band top and 0.80 eV below the conduction-band bottom. (0/−1) lies 1.78 eV above the valence-band top and 0.62 eV below the conduction-band bottom.", "Counting from the valence-band top, the study from r²SCAN+rVV10's energies, in HSE06's gap of 2.32 eV on r²SCAN's structure, has (+1/0) at 1.53 eV; (0/−1) at 1.74 eV.", "At a charge of +1, it has 6 S at 2.51 Å, where Sn had 6 S at 2.56 Å. At a charge of 0, with one unpaired electron and 93% of the atoms' spin on one Sb and six S, it has 6 S at 2.61 Å, where Sn had 6 S at 2.56 Å. At a charge of −1, it has 6 S at 2.69 Å, where Sn had 6 S at 2.56 Å.", "The defect's own relaxation in HSE06 gained 0.01 eV at +1, 0.00 eV at 0 and 0.00 eV at −1.", "At a charge of 0 the defect can capture a hole from the valence-band top, which frees 1.59 eV. The atoms then move, by 1.7 amu^½ Å in mass-weighted distance, and give 0.48 eV to phonons, so the emission peaks at 1.11 eV. Of that relaxation, 0.14 eV is the correction for the cell's size, mostly for the ions' polarisation beyond it. The motion and its forces are only those within the cell. By the forces that set off that motion, the phonons' mean energy is 34 meV, and so the Huang–Rhys factor is 14. That makes the band 0.30 eV wide at half its height in the cold, and 0.40 eV at 300 K. The two states' parabolas cross 0.64 eV up, which is the classical barrier to capture without light. Any error in HSE06's gap passes into these energies. Stiff modes rule the phonons' mean energy, so the Huang–Rhys factor is a lower bound. In our one test, HSE06 put the emission of C in GaN 0.6 eV too low.", "The charge 0 is stable by only 0.09 eV, which is within this method's error, so it may not be stable at all."]}, "run_times": {"this_property": ["Our DFT code, r²SCAN single point, 2 runs (3 atoms): 4 s (196 k-points) and 5 s (700 k-points) on 4 vCPUs (AMD EPYC).", "Our DFT code, r²SCAN single point with band energies, 4 runs (3 atoms): from 3 s (196 k-points, bands at 32 k-points) to 4 s (288 k-points, bands at 4 k-points) on 4 vCPUs (AMD EPYC), summing to 15 s.", "Our DFT code, HSE06 single point with band energies (3 atoms, 196 k-points, bands at 6 k-points): 25 s on 16 vCPUs (AMD EPYC).", "Our DFT code, r²SCAN DFPT Γ-point phonons, permittivity and Born charges with their ground state (3 atoms, 243 k-points, 243-point k-mesh for the density and further k-points of its own for the field's response): 14 s on 4 vCPUs (AMD EPYC).", "pydefect, finite-size charge corrections, 14 runs: 2 to 4 s each on 4 vCPUs (AMD EPYC), summing to 40 s.", "Its runs, timed or not, include those on the perfect crystal, and the semilocal search for the defect's structures."]}}